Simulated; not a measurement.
{"formula": "Hf6ZnC4", "space_group": "Cmcm", "property": "electric field gradients and quadrupole couplings", "method": {"name": "r²SCAN", "program": "dft", "known_error": "In our tests on 74 crystals, 83 quadrupole couplings of various elements lay typically 10% from the measured ones, and within 25% four times in five, though small ones can be far off."}, "notes": ["The gradients are for atoms at rest. Vzz is the tensor's principal value of largest size. A coupling is the size of eQVzz/h, for the isotope's tabulated quadrupole moment Q (Stone, IAEA, INDC(NDS)-0833, 2021). A site's number counts its element's sites in the structure's order.", "Spin–orbit coupling is left out, which can move the gradients at and beside Hf. In our tests it moved some heavy elements' by next to nothing, and Bi's in Bi₂Se₃ by over half."], "caution": "Some of these results are doubtful; see the notes after them.", "structure": {"cell": {"a": 3.333, "b": 11.031, "c": 17.341}, "sites": [["Hf", "4a", 0, 0, 0], ["Hf", "4c", 0, 0.1506, 0.25], ["Hf", "8f", 0, 0.2745, 0.5785], ["Hf", "8f", 0, 0.4631, 0.1516], ["Zn", "4c", 0, 0.8405, 0.25], ["C", "8f", 0, 0.0899, 0.1219], ["C", "8f", 0, 0.3615, 0.0402]], "relaxed_in": "r²SCAN", "starting_structure": "a calculated one from the Alexandria database"}, "values": {"sites": {"Hf1": {"Vzz_1e21_V_per_m2": -8.25, "asymmetry": 0.46, "isotope": "177Hf", "quadrupole_coupling_size_MHz": 672, "highest_NQR_line_MHz": 141}, "Hf2": {"Vzz_1e21_V_per_m2": -17.7, "asymmetry": 0.81, "isotope": "177Hf", "quadrupole_coupling_size_MHz": 1441, "highest_NQR_line_MHz": 287}, "Hf3": {"Vzz_1e21_V_per_m2": 12.8, "asymmetry": 0.08, "isotope": "177Hf", "quadrupole_coupling_size_MHz": 1043, "highest_NQR_line_MHz": 223}, "Hf4": {"Vzz_1e21_V_per_m2": -7.3, "asymmetry": 0.65, "isotope": "177Hf", "quadrupole_coupling_size_MHz": 595, "highest_NQR_line_MHz": 122}, "Zn": {"Vzz_1e21_V_per_m2": 1.96, "asymmetry": 0.92, "Vzz_axis": "along a", "isotope": "67Zn", "quadrupole_coupling_size_MHz": 5.78, "highest_NQR_line_MHz": 1.55}, "C1": {"Vzz_1e21_V_per_m2": -0.27, "asymmetry": 0.43}, "C2": {"Vzz_1e21_V_per_m2": -0.81, "asymmetry": 0.53}}}, "ground_state": {"method": "r²SCAN", "program": "dft", "energy_above_hull_meV_per_atom": 5, "magnetic_order": "none"}, "notes_on_the_results": {"notes": ["At Zn, a coarser mesh of k-points changes the gradient by 9%.", "At Hf1, Hf2, Hf3, Hf4, C1 and C2, a coarser mesh of k-points may change the gradient by up to a quarter, or by 0.04 × 10²¹ V/m² where it is small.", "Where the asymmetry is near 1, Vzz's sign and axis say little."]}, "run_times": {"this_property": ["r²SCAN single point with electric field gradients, 2 runs (22 atoms): 17 s (300 k-points) and 28 s (588 k-points) on 16 vCPUs (AMD EPYC)."]}}